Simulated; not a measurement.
{"formula": "Ag4HfSe4", "space_group": "I-42m", "property": "spin–orbit splittings at the band edges", "method": {"name": "r²SCAN with spin–orbit coupling", "program": "dft", "known_error": "In our tests on 11 semiconductors with no atom heavier than tellurium, r²SCAN's split-off energies were typically 5% under the measured ones (in Carrier and Wei, arXiv:cond-mat/0403409), while its gaps are usually too narrow, and its spin splittings have had only one test against measurement (Sakano et al., arXiv:1205.3005)."}, "notes": ["The bands, and so the gap, were made self-consistent with spin–orbit coupling, with no atom moved.", "Coordinates of k are in the reciprocal axes of the conventional cell.", "The remaining notes are on the crystal's structure and ground state.", "r²SCAN+rVV10 puts Cu's and Ag's filled d levels too high, so such a compound's gap is typically 0.6 to 1.1 eV too narrow, and can close."], "structure": {"cell": {"a": 6.243, "c": 11.747}, "sites": [["Ag", "4c", 0, 0.5, 0], ["Ag", "4e", 0, 0, 0.2668], ["Hf", "2a", 0, 0, 0], ["Se", "8i", 0.2349, 0.2349, 0.125]], "relaxed_in": "r²SCAN+rVV10", "starting_structure": "a calculated one from the Alexandria database"}, "values": {"r²SCAN_gap_without_the_coupling_eV": 1.29, "r²SCAN_gap_with_the_coupling_eV": 1.25, "valence_top_at": "near k = (0.46, 0.46, 0)", "conduction_bottom_at": "Γ", "valence_spin_splitting_meV": 63, "valence_spin_splitting_coefficient_α_eV_Å": 0.7, "conduction_spin_splitting_meV": 0, "conduction_spin_splitting_coefficient_α_eV_Å": "under 0.05"}, "ground_state": {"method": "r²SCAN+rVV10", "program": "dft", "energy_above_hull_meV_per_atom": 95, "magnetic_order": "none"}, "notes_on_the_results": {"notes": ["Without the coupling, neither edge is a threefold level that lies clear of the other bands, so no split-off energy is given.", "Spins at the valence edge: the band's two branches lie 63 meV apart. The edge lies 0.059 Å⁻¹ from the zone-boundary point k = (0.5, 0.5, 0), where time reversal makes them meet, and 21 meV higher than the band there. Near that point they part by 2αk, with a linear coefficient α of 0.70 eV Å along [1 1 0] and next to nothing across it. The spins keep mostly to one axis, along [1 −1 0]. Their component along it makes up 100% of their squared length, with each direction of k weighted by its splitting squared. The points that are equivalent to it, or nearly, have other axes, and over them all the share is 50%. Rashba's pattern makes up 47% of the spins' squared length, with the same weights.", "Spins at the conduction edge: the band's two branches lie within 1 meV of each other. Near Γ they have no splitting that is linear in k, or one with a coefficient under 0.05 eV Å. The fit gives about 0.013, which is too small to be resolved here."]}, "run_times": {"this_property": ["r²SCAN single point, 2 runs (9 atoms): 12 s (36 k-points) and 20 s (200 k-points) on 4 vCPUs (AMD EPYC).", "r²SCAN single point with band energies, 2 runs (9 atoms, 36 k-points): 13 s (bands at 13 k-points) and 23 s (bands at 50 k-points) on 4 vCPUs (AMD EPYC).", "r²SCAN+SOC single point with band energies (9 atoms, 36 k-points, with a search for the band edges over many further k-points): 69 s on 16 vCPUs (Intel Xeon).", "Together these used 23 vCPU-minutes."]}}